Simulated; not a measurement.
{"formula": "NiCu2Al3", "space_group": "Cmmm", "property": "Bader charges", "method": {"name": "r²SCAN, with Bader's analysis of the density", "program": "our DFT code", "known_error": "In our tests on over 100 crystals, our DFT code's and VASP's mean charges of an element differed by 0.01 e in the median, and by about 0.3 e at most, in perchlorates, where our DFT code's match a calculation with all the electrons."}, "notes": ["Sites are numbered by element in the order of the structure's list, and are given only where an element's atoms differ by 0.05 e or more.", "A Bader charge is not an oxidation state: in a salt it's usually smaller, and in an alloy it also counts how the atoms share the space.", "Our own script averages the atoms' charges, and gives any maximum of the density on a bond between two like atoms of a non-metal or metalloid to those atoms.", "Electrons between the atoms, as in an electride, count as an atom's unless the density has a maximum there."], "caution": "The crystal's structure or ground state is in some doubt; see the notes after the results.", "structure": {"cell": {"a": 2.964, "b": 12.467, "c": 4.074}, "sites": [["Ni", "2a", 0, 0, 0], ["Cu", "4j", 0, 0.1695, 0.5], ["Al", "2c", 0.5, 0, 0.5], ["Al", "4i", 0, 0.3427, 0]], "relaxed_in": "r²SCAN", "starting_structure": "a calculated one from the Alexandria database"}, "values": {"mean_charges_e": {"Ni": -2.08, "Cu": -1.13, "Al": 1.45}, "charges_of_unlike_sites_e": {"Al1": 1.65, "Al2": 1.35}, "mean_basin_volumes_Å3": {"Ni": 18.9, "Cu": 16.2, "Al": 8.0}}, "ground_state": {"method": "r²SCAN", "program": "our DFT code", "energy_above_hull_meV_per_atom": 57, "magnetic_order": "none"}, "notes_on_the_results": {"notes": ["The remaining notes are on the crystal's structure and ground state.", "Another structure of this formula, one from Alexandria in space group P4/mmm, lies 18 meV per atom below the crystal."]}, "run_times": {"this_property": ["Our DFT code, r²SCAN single point with Bader charges (6 atoms, 1,120 k-points): 58 s on 4 vCPUs (Intel Xeon)."]}}